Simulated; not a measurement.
{"film": "amorphous In₂O₃", "defect": "an oxygen vacancy", "series": "Oxygen vacancies in amorphous In₂O₃, from site to site", "method": "Plane-wave PAW DFT in our DFT code, at the one k-point (¼, ¼, ¼) and at the film's own fixed lattice. r²SCAN found the structures, with the middle of a smooth cutoff at 330 eV in the searches and then at 540 eV. HSE06, DD-PBE0 and HISS are single points at those structures, at 510 eV. DD-PBE0 has 1/ε∞ = 0.243 of exact exchange, by the film's calculated ε∞, and HISS is a double range-separated hybrid. An even number of electrons was relaxed without spin, and then tested for a lower magnetic state in r²SCAN, but in the hybrids only at saddles with a narrow gap. \"HSE06, relaxed\" is no single point, but has each structure converged again in HSE06. At each charge DFT relaxed starting structures about the site, and for a full shell that stayed there a learned potential proposed more. The lowest form at the site was taken, which needn't be the lowest in the cell. Where hops were searched, it then settled, step by step, into any lower minimum that it reaches with its electrons kept, either over less than 0.2 eV or, if that minimum is no hop away, by a way no higher than its lowest hop. Values are for the settled form unless they say otherwise. A vacancy lies at that O site of the perfect film which is left over when all O are matched to those by the least movement, so it can move while trapped electrons stay on some of the same metals. An ionised one often settles at another site, and its main level then includes that move. Annealing, which wasn't done, would let an ionised one find lower sites and the glass close up further about it, and so raise its levels. A formation energy has the Fermi level at the conduction edge, counts O from ½O₂ and H from ½H₂ at rest, and has Kumagai and Oba's correction for a charge's images. A level (q/q′) is the Fermi level at which those charges tie. Levels are counted from the same method's conduction edge in the perfect cell, with its atoms at rest, so a negative one is in the gap and a positive one in the band. That edge is at Γ, from a 2×2×2 mesh. Electrons that spread over more than a quarter of the atoms are the band's, and give no value. Atoms' shares and charges, lengths and harmonic wavenumbers are r²SCAN's. A free energy adds the ideal gas and three modes for each atom that comes or goes, and no other change in the film's vibrations or edges. To see whether the glass itself had relaxed, each full shell's form was undone, with any missing O put back in the best of up to 25 holes. A form one hop away wasn't, and may include such a gain. It's the end of one of the lowest few hops, and others may end lower. In, Ga and Zn count as bonded to O within 2.65, 2.35 and 2.5 Å, and to H within 2.45, 2.2 and 2.25. A bond to O is broken or made if it passes that by 0.15 Å on both sides. Coordinates are in Å from the O, the vacant site, the H or the middle of two H.", "film's_making": "The film is modelled by 7 cubic, periodic and stoichiometric cells of 180 atoms, with no surface and no hydrogen of their own. A learned potential cooled each from a melt, at 30 K/ps from 1,900 to 700 K, at no pressure. Most compositions were cooled more slowly, but those like this one then tend to crystallise. 5 more of this film's cells were dropped for beginning to crystallise. r²SCAN relaxed the cells to zero pressure, though a cube keeps a shear stress of about 1 GPa, and aged them: it put a vacancy (neutral, and +2) or a proton at each O, or a hydride beside each metal atom, relaxed, undid that and relaxed again, and kept any form that was over 0.04 eV lower with no O–O or metal–metal bond. A wider search can still find lower ones. A sputtered or ALD film isn't made so, and its structure may differ.", "known_errors": "At 34 sites r²SCAN's search was repeated with twice the effort and another seed. Of their 60 forms, 49 kept their energy within 0.05 eV. Seven came out lower, by up to 0.4 eV (about 30% of r²SCAN's gap), and four higher, by up to 0.75. Forms in five compositions were relaxed again in cells eight times as large, in r²SCAN at the lower cutoff and with no new search. Some bare vacancies then gave their electrons to the band, and fell by 0.4 to 1.5 eV (30% of r²SCAN's gap or more), so the small cell can hold forms that a film wouldn't. They were all three neutral ones whose filled level lay within 0.3 eV of the conduction edge, three of 13 from there to 0.7, and seven of nine at +1 within 0.6, but none of 13 deeper forms. With electrons kept at the defect, 39 levels moved by 0.05 eV (root mean square; 4% of that gap), and 81 formation energies by 0.06, but 20 others, in which more than five atoms move over 0.5 Å, by 0.18 (15%). At the same structures, 16 r²SCAN levels differed in VASP by 0.04 eV, and 40 formation energies by 0.07 (root mean squares; 3 and 5% of the gap). From each method's conduction edge, 29 levels lay on average 0.57 eV higher in r²SCAN than in the RPA with G₀W₀'s edge, and 0.40 higher in HSE06 (19 and 14% of G₀W₀'s gap). DD-PBE0's and HISS's differed from the RPA's by 2 and 5% of it (root mean squares), though their gaps are 17% wider. Where the ionised vacancy barely stays at its site, how far it settles depends on the search. ", "lab_check": "We found no measured thermodynamic level or formation energy of this defect in an amorphous film, so those and their trends with composition are unchecked. In crystalline ZnO, each method makes the vacancy deep, with no stable +1 charge, as is observed. Its filled level's depth there was 32% (1.0 eV) less than its absorption peak's energy in HSE06, which misses our bar of 0.8 eV, and 9 to 11% less in DD-PBE0 and HISS. With no bar set, 53 neutral vacancies' filled levels in amorphous InGaZnO₄ were compared with the mean optical depths of states in two sorts of transistor, which were put down to vacancies only by comparison with DFT. On average HSE06's were 17 and 31% too shallow, DD-PBE0's 36 and 13% too deep, and HISS's within 15%. HSE06's gap of amorphous InGaZnO₄ is 21% under measured ones, and DD-PBE0's and HISS's are 8 to 9% over.", "cell": {"atoms": "In72 O108", "side_Å": 13.59, "film's_density_g/cm³": 6.77}, "site": "cell 7, site 157 (In3), an O that was chosen at random, apart from its cell's others", "that_O_in_the_perfect_film": {"its_metals_(and_how_many_O_each_has)": "In at 2.03 Å (4 O), In at 2.13 Å (6 O), In at 2.15 Å (5 O)", "Bader_charge_e": -1.24, "electron's_potential_energy_over_the_mean_at_O_eV": 0.44, "atoms_within_3.5_Å_xyz": "O 0.00 0.00 0.00; In -0.73 -1.55 1.09; In 0.29 1.84 1.02; In -1.82 0.51 -1.03; O -0.89 2.44 -0.75; O -2.57 -0.94 0.27; O -0.77 1.21 2.72; O 2.21 -1.75 1.42; O 0.97 0.72 -2.99; O 2.12 1.42 2.09; In 0.72 2.60 -2.16; O 1.72 3.01 -0.27"}, "cell's_gap_eV": {"r²SCAN": 1.05, "HSE06": 2.04, "DD-PBE0": 2.67, "HISS": 3.0, "HSE06, relaxed": 2.14}, "calculated_static_permittivity_in_the_correction": 15.9, "charges": [{"charge": "+2", "starting_structures": "24", "film's_change": {"furthest_move": "In by 1.40 Å", "move_over_0.5_Å": "3 In and 3 O", "bonds_broken": "4 In–O", "bonds_made": "5 In–O"}, "atoms_within_3.5_Å_xyz": "O -0.41 1.49 -0.61; In 0.33 1.94 1.21; In -2.11 0.56 -1.06; O -2.68 -0.84 0.30; O -0.84 1.15 2.72; O 2.31 -1.72 1.41; In -1.86 -2.05 1.77; O 2.13 1.42 2.10; O 1.01 0.72 -3.08; In 0.70 2.54 -2.11", "formation_energy_eV": {"r²SCAN": 0.83, "HSE06": 0.99, "DD-PBE0": 1.55, "HISS": 1.98, "HSE06, relaxed": 1.07}, "of_which_the_images'_correction_in_r²SCAN_eV": 0.25}, {"charge": "+1", "starting_structures": "3, of which 3 gave electrons to the conduction band", "no_form": "r²SCAN found none here, and the hybrids weren't tried."}, {"charge": "0", "starting_structures": "59, of which 36 gave electrons to the conduction band and 6 went to another place or bonding", "trapped_electrons": {"of_the_highest_filled_level": "In with 4 O has 20% (and gains 0.69 e), In with 4 O has 9% (and gains 0.30 e)", "closest_of_those_metals": "In–In at 2.80 Å, against 4.18 in the perfect film"}, "film's_change": {"furthest_move": "In by 2.57 Å", "move_over_0.5_Å": "3 In and 3 O", "bonds_broken": "4 In–O", "bonds_made": "6 In–O"}, "atoms_within_3.5_Å_xyz": "In 1.02 -1.09 -1.10; O -0.58 1.70 -0.62; In -0.63 -1.56 1.12; In 0.29 1.99 1.18; In -2.18 0.55 -1.07; O -2.49 -0.87 0.34; O 1.73 -1.60 1.36; O 1.04 0.52 -2.70; O -0.84 1.12 2.68; O 2.10 1.40 2.02; In 0.67 2.56 -2.10", "trapped_electrons'_Kohn–Sham_level_eV": {"r²SCAN": -0.29, "HSE06": -0.75, "DD-PBE0": -1.34, "HISS": -1.2, "HSE06, relaxed": -0.98}, "formation_energy_eV": {"r²SCAN": 3.83, "HSE06": 3.65, "DD-PBE0": 3.66, "HISS": 4.2, "HSE06, relaxed": 3.63}}], "level_(+2/0)_from_the_conduction_edge_eV": {"r²SCAN": 1.5, "HSE06": 1.33, "DD-PBE0": 1.06, "HISS": 1.11, "HSE06, relaxed": 1.28}, "stable_charge_at_the_conduction_edge,_before_any_hop": {"r²SCAN": "+2", "HSE06": "+2", "DD-PBE0": "+2", "HISS": "+2", "HSE06, relaxed": "+2"}, "those_methods_agree_on_it": true, "notes": ["At charge +2, the film doesn't go back once the defect is undone, but in r²SCAN stays 0.11 eV over where it began.", "At charge 0, in r²SCAN, the highest filled level lies over the conduction edge or within 0.3 eV of it, so in a larger cell the band may take its electrons.", "At charge 0, r²SCAN's search found a way under 0.2 eV high on which it gives electrons to the conduction band.", "At charge 0, the first starts gave no form, so further ones moved metals or an O by 1 to 3 Å, and how fast this one arises is unknown.", "At charge 0, a start in which the vacancy went to another site lay 0.7 eV lower in the search.", "At charge 0, the film doesn't go back once the defect is undone, but in r²SCAN stays 0.41 eV over where it began."], "note_on_the_runs": "A run of rough relaxations has up to four, with the time of all and the steps of the longest.", "run_times": ["rough r²SCAN relaxations of a search, in our DFT code, 19 runs (179 to 180 atoms): 52 to 708 s each on 8 vCPUs (AMD EPYC, Intel Xeon).", "relaxations with a learned potential, and not DFT, 2 runs (179 atoms): 5 to 8 s each on one shared H100.", "rough r²SCAN relaxations of a search, in our DFT code, 22 runs (179 to 180 atoms): 152 to 2,825 s each on 4 vCPUs (AMD EPYC, AMD EPYC 9755, Intel Xeon).", "r²SCAN relaxation and single point, in our DFT code, 4 runs (179 to 180 atoms): 248 to 430 s each on 8 vCPUs (AMD EPYC, AMD EPYC 9755).", "single points in HSE06, DD-PBE0, HISS, with the search for lower states, in our DFT code, 2 runs (179 to 180 atoms): 46 to 49 s each on one H200.", "HSE06 relaxation and single point, in our DFT code (179 atoms): 26 s on one H200.", "single points in HSE06, DD-PBE0, HISS, with the search for lower states, in our DFT code (179 atoms): 42 s on one H100.", "HSE06 relaxation and single point, in our DFT code, 2 runs (179 to 180 atoms): 21 to 23 s each on one H100.", "the molecule O₂ in each method, in our DFT code (2 atoms): 53 s on one H200.", "r²SCAN force constants by finite differences, in our DFT code (180 atoms): 336 s on 8 vCPUs (AMD EPYC).", "r²SCAN relaxation and single point, in our DFT code (180 atoms): 17 s on one H200.", "single points in r²SCAN, HSE06, DD-PBE0, HISS, with the search for lower states, in our DFT code (180 atoms): 144 s on one H200.", "single points in HSE06, with the search for lower states, in our DFT code (180 atoms): 45 s on one H200."]}